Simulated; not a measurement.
{"formula": "GaGeTe", "space_group": "R-3m", "property": "point defect", "of": {"defect": "Ge vacancy"}, "method": {"name": "r²SCAN+rVV10 supercell at one k-point, searched from several starting structures in PBEsol, corrected for its size, and set against HSE06's band edges", "program": "VASP 6.6.1, with our DFT code for the band edges and the permittivity, and pydefect 0.10.1 for the correction", "known_error": "This sort of defect wasn't checked systematically, but donors' levels deeper than 0.1 eV were 0.4 eV from measured ones on average, and anion vacancies' 0.6 eV; formation energies were 0.5 eV off for Schottky and Frenkel pairs, nearly all in halides, and a like calculation of neutral oxygen vacancies was 0.8 eV off."}, "notes": ["The remaining notes are on the crystal's structure and ground state.", "Without spin–orbit coupling, a narrow gap in r²SCAN+rVV10 of a compound of Sb, Te, Hg or Tl can be too wide as well as too narrow."], "caution": "Some of these results are doubtful; see the notes after them.", "structure": {"cell": {"a": 4.05, "c": 35.078}, "sites": [["Ga", "6c", 0, 0, 0.2472], ["Ge", "6c", 0, 0, 0.178], ["Te", "6c", 0, 0, 0.3835]], "relaxed_in": "r²SCAN+rVV10", "starting_structure": "a calculated one from the Materials Project"}, "values": {"host_band_gap_eV": 0.9, "stable_charges": [0, -1, -2], "transition_levels": [{"charges": "0/-1", "above_valence_band_eV": 0.03, "below_conduction_band_eV": 0.87, "kind": "shallow acceptor"}, {"charges": "-1/-2", "above_valence_band_eV": 0.1, "below_conduction_band_eV": 0.8, "kind": "shallow acceptor"}], "formation_energy_with_fermi_level_at_valence_band_top_eV": {"0": 1.88, "-1": 1.91, "-2": 2.01}, "formation_energy_with_fermi_level_in_mid_gap_eV": 1.11, "growth_for_these_energies": {"favours_the_defect": "most", "chemical_potentials_from_elements_at_0_K_eV": {"Ge": -0.01}, "in_equilibrium_with": ["solid GaTe from the Materials Project"]}, "opposite_growth": {"chemical_potentials_from_elements_at_0_K_eV": {"Ge": 0.0}, "in_equilibrium_with": ["elemental Ge"], "adds_to_formation_energy_eV": 0.01}}, "ground_state": {"method": "r²SCAN+rVV10", "program": "our DFT code", "energy_above_hull_meV_per_atom": 0, "magnetic_order": "none"}, "notes_on_the_results": {"notes": ["Charges from +2 to −2 were calculated, in a supercell of 48 atoms whose images lie 10.7 Å apart. There, at one mean-value k-point, away from Γ, VASP relaxed 16 defect structures with PBEsol, and then, with r²SCAN+rVV10, the best at each charge that the defect held. A relaxation stops, often at its first step in the second functional, once it is predicted to gain under 4 meV more in the first or 8 meV in the second, and that gain is counted. One that runs out of steps may have up to 50 meV left. The size correction (after Kumagai and Oba) uses a static permittivity of 8.3 to 12.7 by axis, from our DFT code's perturbation theory with r²SCAN. That functional gives this crystal a direct gap of only 0.55 eV, so the permittivity is a rough one, from a coarse k-mesh that avoids the points of high symmetry.", "Aligned by the mean electrostatic potential, HSE06's valence-band top lies 0.15 eV below r²SCAN+rVV10's, and its conduction-band bottom 0.20 eV above r²SCAN+rVV10's, whose gap is 0.54 eV with the supercell's settings. These values leave out spin–orbit coupling, which narrows the ground state's gap by 0.07 eV. Unless it is said below, a deep level stays put while those edges move, so its depth changes by that edge's shift.", "The level (0/−1) is shallow: no deeper state of its hole was found by a search that began in PBEsol, and a hydrogen-like model with a calculated band mass of 0.22 free-electron masses binds it by roughly 0.025 eV. The level (−1/−2) is shallow: no deeper state of its hole was found by a search that began in PBEsol, and a hydrogen-like model with a calculated band mass of 0.22 free-electron masses binds it by roughly 0.099 eV.", "At a charge of −2, one Ga atom nearby moves 2.3 Å, into the empty site, and then has 3 Ge at 2.45 to 2.54 Å and 1 Te at 2.91 Å.", "At a charge of −2 it has in effect become Ga on Ge's site beside a vacancy of Ga. No barrier to that change was calculated, so a plain vacancy may persist, with other levels. Only the nearest neighbours are listed, so longer bonds may be left out."]}, "run_times": {"this_property": ["Our DFT code, r²SCAN single point, 2 runs (6 atoms): 6 s (64 k-points) and 7 s (338 k-points) on 4 vCPUs (AMD EPYC).", "Our DFT code, r²SCAN single point with band energies, 3 runs (6 atoms): from 7 s (98 k-points, bands at 4 k-points) to 13 s (169 k-points, bands at 88 k-points) on 4 vCPUs (AMD EPYC), summing to 29 s.", "Our DFT code, HSE06 single point with band energies (6 atoms, 100 k-points, bands at 2 k-points): 15 min on 16 vCPUs (AMD EPYC).", "Our DFT code, r²SCAN DFPT permittivity and Born charges with their ground state (6 atoms, 64 k-points): 5.6 min on 4 vCPUs (AMD EPYC).", "Our DFT code, r²SCAN DFPT Γ-point phonons with their ground state (6 atoms, 64 k-points): 9.0 min on 4 vCPUs (AMD EPYC).", "pydefect, finite-size charge corrections, 14 runs: 2 to 3 s each on 4 vCPUs, summing to 33 s.", "Its runs, timed or not, include those on the perfect crystal, and any on an element, but not those behind its hull of competing phases."]}}